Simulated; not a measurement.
{"series": "Decomposition of ZrCp(L)3 in the gas", "what_changes": "the ligand L", "about": "These values are gathered from the members' own records, and the series may have further members that aren't given here. A pair of members is compared in the methods that have both. The methods disagree on it if two put it in opposite orders, each by more than any stated margin, and it's otherwise too close to tell if one is within that margin. Signs are counted likewise. A percentage is null where the mean size is within the margin. Agreement between methods doesn't show that they're right.", "quantities": [{"quantity": "log10 of the forward rate per second of the first step of decomposition, or of a ceiling on it, at 300 °C", "methods_and_checks": ["Single points in Gaussian bases in the DFT code, on PBE0-D3(BJ) structures, for the single steps that a search with the learned potential OrbMol-v2 found likeliest. Saddles have transition-state theory's rates, and bonds that break without one a ceiling, from rejoining at every collision. The rates are for 10 Pa of the vapour in 100 Pa of N2, and are forward ones alone, so less is lost where the products rejoin. Surfaces, chains and routes of several steps aren't counted, and can be far faster. Against 5 measured rates of silanes' and aluminium alkyls' eliminations at high pressure, the rates were off by a mean factor of 18.1 in ωB97M-V, 19.8 in PBE0-D3(BJ) and 86.0 in r²SCAN-D4. As free-energy barriers, in ωB97M-V, 8 differences between them of over 0.2 eV (0.68 on average) were 29% off, and 100% had the right sign. So ωB97M-V missed our pass mark (tenfold, with differences under 50% off and 85% right in sign). No transition metal's rate was checked, nor the slowing at low pressure."], "members": [{"member": "Zr(N(CH3)2)3Cp", "note": "In ωB97M-V at 300 °C the fastest is Zr(N(CH3)2)3Cp → Zr(CH3NCH2)(N(CH3)2)Cp + HN(CH3)2, which has the rate of its saddle. It's for single molecules, with no oligomer counted.", "ωB97M-V": 0.3, "PBE0-D3(BJ)": 0.6, "r²SCAN-D4": 0.2, "ωB97M(2)": 0.2}, {"member": "ZrCpCl3", "note": "In ωB97M-V at 300 °C the fastest is ZrCpCl3 → ZrCl3 + Cp, which has only a ceiling. It's for single molecules, with no oligomer counted.", "ωB97M-V": -18.4, "PBE0-D3(BJ)": -17.9, "r²SCAN-D4": -16.7, "ωB97M(2)": -19.5, "CCSD(T)": -19.1}], "agreement": {"margin": 0.5, "all methods": {"on_each_member's_sign": {"agree": 1, "disagree": 0, "too_close_to_tell": 1}, "on_each_pair's_order": {"agree": 1, "disagree": 0}}, "PBE0-D3(BJ) against ωB97M-V": {"on_each_member's_sign": {"agree": 1, "disagree": 0, "too_close_to_tell": 1}, "on_each_pair's_order": {"agree": 1, "disagree": 0}, "mean_difference": 0.4, "mean_absolute_difference_as_percent_of_the_mean_size": 4.3, "mean_absolute_difference_in_changes_between_members_as_percent_of_their_mean_size": 1.1}, "r²SCAN-D4 against ωB97M-V": {"on_each_member's_sign": {"agree": 1, "disagree": 0, "too_close_to_tell": 1}, "on_each_pair's_order": {"agree": 1, "disagree": 0}, "mean_difference": 0.8, "mean_absolute_difference_as_percent_of_the_mean_size": 9.6, "mean_absolute_difference_in_changes_between_members_as_percent_of_their_mean_size": 9.6}, "ωB97M(2) against ωB97M-V": {"on_each_member's_sign": {"agree": 1, "disagree": 0, "too_close_to_tell": 1}, "on_each_pair's_order": {"agree": 1, "disagree": 0}, "mean_difference": -0.6, "mean_absolute_difference_as_percent_of_the_mean_size": 6.4, "mean_absolute_difference_in_changes_between_members_as_percent_of_their_mean_size": 5.3}}}]}